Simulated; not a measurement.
{"formula": "Nb5Pd4P4", "space_group": "I4/m", "property": "surface energy and work function", "of": {"face": "(1 1 0)", "terminations": ["half a plane of Pd, with Pd at 0.29 Å beneath it as cut", "half a plane of Pd, with NbP at 1.27 Å beneath it as cut"]}, "method": {"name": "r²SCAN on a slab", "program": "dft", "known_error": "In our r²SCAN tests, work functions were 0.2 eV too low on average and up to 0.7 (37 faces of 16 crystals), and five elements' mean surface energies within 21% of measurement; compounds' are untested."}, "notes": ["The surface stress is rough: in our test on one face of a metal, it went from 0.8 to 1.9 N/m with the mesh and the thickness.", "The cut leaves half of one plane on each side, and a face that ends in a whole plane can have very different values.", "The cut breaks 15.0 Nb–Pd (2.89 to 3.05 Å), 15.0 Pd–Pd (2.85 Å), 9.4 Pd–P (2.36 to 2.47 Å), 7.5 Nb–Nb (3.46 Å) and 7.5 Nb–P (2.97 Å) bonds per nm², for the two new faces together.", "The slab's two sides differ, so its energy and stress are their means, and any pair of numbers is in the order of the terminations.", "The slab is bare and stoichiometric. A learned potential (PET-OMat) chose its cut and starting positions, from which r²SCAN relaxed it, with its middle held. A reconstruction may have been missed, and no other thickness was tried."], "values": {"mean_surface_energy_J_per_m2": 1.59, "work_function_eV": [4.1, 4.1], "mean_tensile_surface_stress_averaged_over_directions_N_per_m": 1.3, "outer_atoms_move_out_from_slab_middle_A": [{"Pd": -0.16}, {"Pd": -0.16}]}, "structure": {"cell": {"a": 10.383, "c": 3.623}, "sites": [["Nb", "2a", 0, 0, 0], ["Nb", "8h", 0.3125, 0.3778, 0], ["Pd", "8h", 0.1155, 0.5955, 0], ["P", "8h", 0.0594, 0.2437, 0]], "relaxed_in": "r²SCAN", "starting_structure": "a measured one from the Crystallography Open Database", "slab": {"atoms": 52, "thickness_A": 14.7, "surface_cell": {"a": 3.62, "b": 14.68, "gamma": 90.0}}}, "ground_state": {"method": "r²SCAN", "program": "dft", "energy_above_hull_meV_per_atom": 18, "magnetic_order": "none"}, "notes_on_the_results": {"notes": ["Another cut of this face gives 1.58 J/m², as the mean of its two sides.", "Another cut of this face gives 1.59 J/m²."]}, "run_times": {"this_property": ["The learned potential PET-OMat, first guess at the structure, which DFT may not use (13 atoms): 9 s on 4 vCPUs (AMD EPYC).", "The learned potential PET-OMat, screening and relaxations of candidate slabs, 3 runs (at most 112 atoms): from 47 s (1 face) to 2.6 min (14 faces) on 16 vCPUs, summing to 4.5 min.", "r²SCAN relaxation in a fixed cell, 2 runs (26 atoms, cell with vacuum, 6 steps): 2.6 min (40 k-points) and 4.0 min (50 k-points) on 4 vCPUs (Intel Xeon 6975P-C).", "r²SCAN relaxation in a fixed cell (52 atoms, 30 k-points, cell with vacuum, 5 steps): 1.9 min on 16 vCPUs (AMD EPYC).", "r²SCAN single point, 5 runs: from 42 s (13 atoms, 1,296 k-points) to 5.9 min (52 atoms, 60 k-points, cell with vacuum) on 4 vCPUs, summing to 17 min.", "r²SCAN single point, 2 runs (26 atoms): 3 s (90 k-points, cell with vacuum) and 5 s (540 k-points) on one H100 GPU.", "r²SCAN relaxation in a fixed cell, 2 runs (cell with vacuum): 38 s (26 atoms, 50 k-points, 5 steps) and 93 s (78 atoms, 16 k-points, 8 steps) on 16 vCPUs (AMD EPYC).", "r²SCAN single point, 2 runs (cell with vacuum): 56 s (26 atoms, 120 k-points) and 87 s (78 atoms, 36 k-points) on 16 vCPUs (AMD EPYC).", "Together these used 4.5 vCPU-hours and 9 s of an H100.", "These runs were for 5 cuts of its faces together."]}}